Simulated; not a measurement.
{"material": "amorphous Fe₄₄Co₃₆B₂₀", "nominal_atomic_percent": {"B": 20.0, "Co": 36.0, "Fe": 44.0}, "how_its_cells_were_made": "The learned potential PET-OMat-S 1.0 cooled 4 melts of about 100 atoms (starting temperature 2300 to 2900 K) at 64 to 80 K/ps, with its pressure corrected to DFT's, to 45% of their starting temperature, and then to 300 K in a few ps. VASP, in r²SCAN at one k-point, with collinear spin from a ferromagnetic start, then relaxed each glass's atoms and volume at 0 K. So fast a quench leaves more disorder than a real glass has, and the composition may really crystallise or unmix.", "cell": "Number 1 of 4. One cell's values scatter about the glass's.", "atoms_in_the_cell": {"B": 20, "Co": 36, "Fe": 44}, "structure": {"method": "A learned potential's quench, relaxed in r²SCAN by VASP.", "cubic_cell_side_angstrom": 10.081, "positions_angstrom": {"B": [[9.41, 4.73, 9.32], [3.28, 0.39, 0.82], [4.92, 9.15, 6.14], [6.86, 3.22, 1.2], [6.3, 3.17, 6.82], [2.98, 3.54, 5.55], [9.29, 9.63, 4.1], [0.1, 1.95, 8.93], [4.34, 6.29, 4.72], [4.01, 4.37, 1.57], [7.93, 0.74, 3.46], [8.43, 7.86, 1.86], [4.76, 6.9, 8.76], [0.74, 3.0, 2.26], [4.05, 2.92, 2.75], [1.84, 7.3, 9.57], [7.6, 4.77, 1.82], [8.46, 10.02, 7.38], [6.1, 6.31, 4.28], [2.09, 0.69, 3.72]], "Co": [[9.62, 6.21, 4.91], [3.46, 6.09, 0.09], [3.71, 4.55, 3.95], [7.42, 1.17, 0.99], [5.18, 8.12, 4.13], [1.56, 9.89, 1.82], [9.53, 4.22, 1.29], [9.34, 6.18, 2.48], [3.5, 3.8, 9.57], [8.43, 0.6, 5.48], [1.68, 5.31, 8.29], [5.84, 4.95, 0.47], [6.01, 2.73, 8.9], [4.24, 6.32, 2.44], [7.11, 2.59, 4.93], [3.3, 5.4, 6.26], [5.73, 4.71, 5.59], [2.02, 4.7, 1.94], [6.09, 1.74, 2.79], [7.73, 5.1, 3.94], [1.08, 9.64, 5.26], [2.01, 7.26, 1.68], [0.05, 4.19, 3.75], [6.78, 6.69, 2.28], [4.2, 3.02, 7.11], [3.72, 0.15, 5.02], [10.05, 1.65, 1.01], [9.01, 9.77, 2.05], [2.19, 2.76, 3.66], [7.52, 8.69, 0.28], [9.98, 2.47, 5.54], [9.89, 3.57, 7.77], [3.17, 8.78, 9.83], [0.12, 1.29, 3.52], [3.9, 0.84, 2.74], [8.44, 4.24, 5.95]], "Fe": [[7.52, 4.56, 8.12], [2.54, 2.26, 1.29], [9.18, 0.24, 9.41], [0.24, 8.08, 3.27], [0.06, 8.21, 0.48], [9.33, 8.43, 6.01], [6.92, 8.85, 6.52], [0.67, 5.91, 0.28], [8.39, 2.89, 9.76], [5.35, 0.07, 0.52], [4.92, 2.54, 0.92], [3.29, 7.93, 5.7], [7.6, 6.45, 6.15], [1.09, 4.47, 5.93], [8.37, 2.78, 2.71], [2.94, 9.98, 7.3], [5.27, 7.0, 6.59], [5.84, 4.16, 2.92], [6.56, 9.28, 2.4], [4.09, 8.63, 1.98], [3.97, 1.28, 9.02], [8.58, 8.21, 8.34], [4.69, 2.44, 4.78], [9.53, 6.08, 7.65], [2.51, 8.66, 3.65], [6.88, 0.36, 8.71], [0.94, 8.57, 8.14], [1.6, 0.59, 9.51], [8.21, 6.21, 0.23], [4.97, 4.96, 8.11], [5.53, 1.07, 6.79], [1.1, 3.46, 9.91], [7.86, 7.92, 4.06], [1.87, 6.11, 3.93], [0.29, 0.75, 7.22], [1.24, 7.03, 6.2], [1.97, 2.56, 7.83], [6.75, 6.81, 8.5], [5.07, 8.91, 8.28], [8.04, 2.07, 7.38], [3.05, 7.24, 7.91], [2.16, 1.67, 5.67], [5.52, 7.49, 0.46], [6.14, 0.18, 4.6]]}}, "density": {"method": "The volume that VASP's r²SCAN gave after the learned potential's quench.", "known_error": "Against 31 measured amorphous metals it was 3% high on average, and its root-mean-square error in a change was 9%.", "g_per_cm3": 7.77}}